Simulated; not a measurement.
{"formula": "K2Sn2O3", "space_group": "I2_13", "property": "band gap", "method": {"name": "HSE06, without phonons or spin–orbit coupling, but for the values that name the coupling", "program": "dft", "known_error": "In our tests on 31 oxides and halides of Zn, Cd, Ga, In, Ge, Sn or Sb, HSE06's gap was nearly always narrower than the measured one, by 0.55 eV on average."}, "notes": ["HSE06's band edges were sought on its k-mesh, at points where the ground state's bands lie at or near their edges, and where its own levels pointed to a narrower gap. So a place that symmetry doesn't fix is usually taken from those bands, and is only rough.", "The change that spin–orbit coupling makes to the gap is from HSE06 made self-consistent with it.", "Coordinates of k are in the reciprocal axes of the conventional cell."], "structure": {"cell": {"a": 8.362}, "sites": [["K", "8a", 0.0093, 0.0093, 0.0093], ["Sn", "8a", 0.2449, 0.2449, 0.2449], ["O", "12b", 0.2668, 0, 0.25]], "relaxed_in": "r²SCAN", "starting_structure": "a calculated one from the Materials Project"}, "values": {"band_gap_eV": 1.86, "gap_type": "indirect", "valence_top_at": "H", "conduction_bottom_at": "near k = (0.83, 0, 0)", "least_direct_gap_eV": 1.89, "least_direct_gap_at": "H", "band_gap_with_spin_orbit_eV": 1.76, "gap_type_with_spin_orbit": "direct, or nearly so", "least_direct_gap_with_spin_orbit_eV": 1.76}, "ground_state": {"method": "r²SCAN", "program": "dft", "energy_above_hull_meV_per_atom": 0, "band_gap_eV": 1.5, "band_gap_with_spin_orbit_eV": 1.41, "magnetic_order": "none"}, "notes_on_the_results": {"notes": ["At their nearest, the two edges' k-points lie 0.13 Å⁻¹ apart."]}, "run_times": {"this_property": ["HSE06 single point with band energies, 2 runs (14 atoms): 23 s (3×3×3 k-mesh, bands at 2 k-points) and 31 s (32 k-points, bands at 1 k-point) on 16 vCPUs (AMD EPYC).", "HSE06+SOC single point with band energies (14 atoms, 3×3×3 k-mesh, bands at 2 k-points): 2.3 min on 32 vCPUs (AMD EPYC).", "Together these used 88 vCPU-minutes."]}}